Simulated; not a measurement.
{"material": "amorphous SiO₂/largely crystalline HfO₂ with an oxide layer of 75% Y and 25% Mo", "family": "dipole layers between amorphous silica and largely crystalline hafnia", "design": {"dopant": "Y", "codopant": "Mo", "share": 25}, "added_cations_1e14_per_cm2": {"Mo": 1.81, "Y": 5.44}, "method": "Learned potentials made this structure. NEP89 quenched the two films, and PET-MAD relaxed them, and then, with every mass set to 25 u, melted the middle of the stack at 5000 K, held it at 3200 K for 4.5 ps, cooled it to 1400 K in 9 ps and then to 100 K, and relaxed it. r²SCAN at 500 eV (PAW, Γ point, dipole correction) then relaxed it for up to 12 steps, towards 0.12 eV/Å. Atoms tagged 0 stayed where the potentials put them, and those tagged 2 moved as one body. The undoped stacks' and crystalline oxides' values were calculated beforehand in the DFT code, with the same PAW files. A threshold shift is the vacuum step of a blank, which is the same stack with a layer of HfO₂, less this stack's.", "check_against_measurements": "This method missed its check: for six elements, differences between mean shifts were 0.32 V off, where 0.25 was allowed and predicting no change gives 0.44. That supports a large change's direction, and not its size. The other quantities are unchecked. No measured shift was compared for Mo. Measured with Y alone, in other stacks: −0.14 V for 0.1 nm of its oxide, and −0.22 V for 0.7 nm (Zheng et al., IEEE Transactions on Electron Devices, 2022).", "limits": "There is no silicon channel, gate metal or fixed charge, and the layer was put at the interface by hand. The potentials have no explicit long-range electrostatics. PET-MAD's energies favour large dipoles more than r²SCAN's do, so it probably exaggerates differences between layers. The slab's free faces can set its gap. The melt's height is fixed by an assumed volume for each oxide, which the added thickness mostly repeats.", "note": "This is one small glass. Its step scatters from glass to glass by 0.6 to 1.2 V, depending on the layer, so only the mean of many is a prediction. A state's shares are as the DFT code divides it among the atoms, and another division would give other shares.", "zero_of_the_shifts": "The blank only adds HfO₂ to HfO₂, which should shift nothing, yet its vacuum step lies 0.26 ± 0.05 V from that of the stack with no layer, for an unknown cause. So the zero of these shifts is unsure by about that much, and those from the blank were mostly more negative than the measured ones.", "threshold_shift_of_all_cells_V": {"mean": -0.419, "standard_error": 0.08, "cells": 128, "mean_from_the_stack_with_no_layer": -0.154}, "r2SCAN": {"vacuum_step_hafnia_less_silica_eV": -1.317, "slab_gap_eV": 2.719, "highest_filled_state_shares": {"O": 0.95, "Si": 0.05, "Hf": 0.0, "Y": 0.0, "Mo": 0.0}, "lowest_empty_state_shares": {"O": 0.42, "Si": 0.01, "Hf": 0.01, "Y": 0.03, "Mo": 0.54}, "threshold_shift_V": -0.379, "largest_force_left_eV_per_angstrom": 0.097, "dopants": {"Mo": {"effective_coordination_number": 3.93, "oxygen_bond_angstrom": 1.766, "share_of_its_oxygens_on_Si": 0.12, "share_of_its_oxygens_on_Hf": 0.12}, "Y": {"effective_coordination_number": 5.08, "oxygen_bond_angstrom": 2.235, "share_of_its_oxygens_on_Si": 0.23, "share_of_its_oxygens_on_Hf": 0.58}}, "Si_O_Si_bridges": 44, "oxygens_on_one_Si": 9, "O_O_bonds": 0}, "structure_from_the_learned_potentials": {"cell_angstrom": [10.5, 10.5, 30.0], "elements": "O O O O O Si Si O O O O O O O Si O O Si O O O Si Si Si Si O O Si O O O Si O Si O O O O O O O Si O O O Si O Si O O Si Si O O Si O Si O O Si Si O O O Si O Si O O Si O Si O O O O Hf Hf O Hf Hf O O O O O O O O Hf O O Hf Hf O Hf O Hf Hf O O O Hf O Hf Hf O Hf O Hf O O O O Hf O Hf Hf O Hf O Hf O Hf O O O O O O O O O O O O O O O Hf Hf Hf O O O O O O O O O Y O Y O Y O Mo O Mo Y Y O Y O O O", "tags": "00010000110000011110000101110100111110010010011010111110110100111001111021121221221111122221212221111121122211212212122211121112221211222121211211111111111111111111111", "positions_angstrom": [[8.595, 2.858, 5.358], [7.49, 2.323, 7.668], [4.572, 2.184, 7.953], [4.134, 5.032, 9.444], [8.938, 7.068, 8.61], [7.246, 3.088, 6.259], [4.482, 1.883, 6.364], [7.182, 4.684, 6.542], [7.619, 3.491, 11.922], [5.062, 10.399, 9.426], [0.291, 10.341, 8.023], [3.583, 8.041, 5.906], [9.866, 8.601, 6.317], [5.073, 6.066, 6.47], [10.054, 2.414, 5.96], [9.027, 5.712, 10.841], [3.89, 6.401, 12.624], [4.871, 1.521, 9.375], [3.632, 1.981, 10.34], [5.875, 2.416, 5.68], [7.478, 7.368, 6.508], [3.532, 6.531, 6.51], [8.811, 2.454, 8.59], [4.315, 7.605, 13.661], [6.568, 6.095, 7.045], [8.41, 3.755, 9.488], [2.998, 9.492, 10.666], [3.625, 2.204, 11.928], [2.935, 6.519, 8.031], [2.16, 5.363, 10.741], [10.207, 0.818, 5.622], [3.209, 9.513, 6.494], [3.218, 3.663, 12.426], [7.344, 7.525, 17.2], [1.13, 9.276, 12.436], [2.814, 0.926, 12.565], [8.99, 1.172, 9.504], [2.65, 5.409, 5.697], [6.499, 6.269, 8.666], [6.208, 2.124, 10.113], [4.184, 0.282, 6.118], [2.167, 3.931, 6.238], [0.628, 5.62, 8.888], [8.343, 9.506, 8.135], [10.048, 2.59, 7.57], [5.292, 6.098, 9.727], [5.179, 2.01, 12.491], [9.527, 10.202, 9.032], [6.333, 5.397, 10.866], [0.786, 3.398, 5.534], [2.774, 5.24, 12.2], [2.605, 9.829, 12.172], [9.939, 9.731, 10.482], [4.745, 7.699, 9.855], [10.021, 6.419, 9.69], [2.064, 4.099, 7.872], [4.02, 9.118, 9.461], [3.69, 9.112, 13.184], [1.741, 9.798, 5.898], [7.801, 4.675, 10.681], [8.673, 8.107, 7.341], [3.147, 9.31, 8.096], [0.408, 7.441, 10.589], [5.88, 8.049, 13.584], [10.405, 8.624, 11.543], [3.262, 2.797, 5.833], [2.335, 5.307, 8.943], [3.842, 7.415, 15.195], [7.42, 1.01, 12.418], [6.628, 2.173, 11.659], [9.19, 8.189, 12.432], [0.245, 10.005, 6.433], [3.888, 2.669, 24.575], [4.972, 2.66, 20.981], [2.258, 1.189, 18.733], [1.446, 2.668, 24.636], [8.875, 4.415, 20.508], [2.595, 4.418, 24.21], [9.095, 7.918, 22.621], [3.52, 0.951, 20.525], [0.007, 6.167, 23.111], [9.136, 9.673, 24.571], [4.94, 6.125, 20.986], [2.403, 2.638, 20.901], [2.448, 6.191, 20.596], [4.803, 1.204, 18.899], [1.75, 10.221, 16.38], [9.135, 2.672, 24.574], [6.694, 2.67, 24.628], [2.594, 0.918, 24.209], [6.375, 0.92, 22.81], [7.95, 2.216, 15.419], [7.841, 4.42, 24.202], [3.515, 4.41, 20.492], [1.446, 9.666, 24.634], [0.009, 2.67, 23.105], [9.098, 0.926, 22.618], [7.373, 0.622, 16.344], [5.977, 9.894, 19.054], [7.706, 2.513, 20.703], [10.194, 6.126, 20.89], [10.153, 4.219, 18.955], [2.594, 7.917, 24.211], [9.45, 10.48, 16.684], [6.266, 6.014, 19.408], [5.257, 6.17, 23.101], [6.371, 4.42, 22.812], [7.842, 7.919, 24.203], [1.776, 5.388, 13.522], [0.955, 2.702, 19.425], [3.847, 0.92, 22.624], [10.165, 9.658, 20.961], [6.695, 6.17, 24.627], [3.888, 9.672, 24.581], [8.878, 0.814, 20.515], [3.846, 7.924, 22.624], [3.561, 7.842, 20.51], [7.844, 0.92, 24.201], [1.123, 0.919, 22.82], [0.01, 9.668, 23.104], [7.703, 9.64, 20.145], [8.998, 7.825, 20.423], [10.212, 2.695, 21.042], [5.257, 2.67, 23.102], [4.954, 4.389, 19.036], [2.263, 4.178, 18.882], [0.058, 0.83, 14.169], [1.121, 4.42, 22.824], [1.448, 6.167, 24.642], [3.89, 6.17, 24.578], [2.512, 9.606, 20.448], [6.696, 9.671, 24.629], [1.092, 5.533, 16.389], [10.338, 7.938, 18.92], [9.092, 4.426, 22.619], [3.844, 4.424, 22.621], [9.136, 6.169, 24.583], [10.366, 8.533, 14.915], [1.123, 7.914, 22.822], [6.244, 2.755, 19.372], [5.256, 9.671, 23.106], [4.176, 7.768, 17.164], [10.235, 3.828, 14.525], [6.373, 7.921, 22.812], [10.161, 1.071, 19.037], [7.857, 7.23, 18.705], [8.259, 7.042, 16.022], [2.307, 3.1, 15.591], [6.919, 9.119, 17.251], [5.416, 0.853, 15.603], [5.02, 9.88, 20.888], [8.944, 2.225, 13.662], [2.649, 7.58, 18.382], [0.982, 6.032, 18.853], [7.616, 9.977, 14.654], [5.771, 10.436, 13.672], [5.152, 7.92, 19.192], [1.294, 4.444, 15.058], [5.924, 6.636, 17.22], [0.182, 10.128, 15.473], [0.951, 9.759, 18.927], [3.541, 1.087, 16.91], [7.671, 6.148, 20.862], [8.075, 7.941, 14.126], [7.174, 1.123, 18.359], [4.334, 9.666, 17.454], [7.437, 4.367, 18.993]]}, "structure_after_r2SCAN": {"cell_angstrom": [10.5, 10.5, 30.0], "elements": "O O O O O Si Si O O O O O O O Si O O Si O O O Si Si Si Si O O Si O O O Si O Si O O O O O O O Si O O O Si O Si O O Si Si O O Si O Si O O Si Si O O O Si O Si O O Si O Si O O O O Hf Hf O Hf Hf O O O O O O O O Hf O O Hf Hf O Hf O Hf Hf O O O Hf O Hf Hf O Hf O Hf O O O O Hf O Hf Hf O Hf O Hf O Hf O O O O O O O O O O O O O O O Hf Hf Hf O O O O O O O O O Y O Y O Y O Mo O Mo Y Y O Y O O O", "tags": "00010000110000011110000101110100111110010010011010111110110100111001111021121221221111122221212221111121122211212212122211121112221211222121211211111111111111111111111", "positions_angstrom": [[8.595, 2.858, 5.358], [7.49, 2.323, 7.668], [4.572, 2.184, 7.953], [4.11, 5.065, 9.486], [8.938, 7.068, 8.61], [7.246, 3.088, 6.259], [4.482, 1.883, 6.364], [7.182, 4.684, 6.542], [7.545, 3.422, 11.932], [5.04, 10.368, 9.449], [0.291, 10.341, 8.023], [3.583, 8.041, 5.906], [9.866, 8.601, 6.317], [5.073, 6.066, 6.47], [10.054, 2.414, 5.96], [8.994, 5.663, 10.845], [3.712, 6.277, 12.49], [4.843, 1.489, 9.368], [3.583, 1.906, 10.319], [5.875, 2.416, 5.68], [7.478, 7.368, 6.508], [3.532, 6.531, 6.51], [8.811, 2.454, 8.59], [4.125, 7.428, 13.575], [6.568, 6.095, 7.045], [8.397, 3.731, 9.499], [2.93, 9.414, 10.654], [3.576, 2.081, 11.91], [2.935, 6.519, 8.031], [2.048, 5.141, 10.675], [10.207, 0.818, 5.622], [3.209, 9.513, 6.494], [3.176, 3.535, 12.413], [6.898, 7.032, 17.03], [1.042, 9.181, 12.476], [2.74, 0.82, 12.541], [8.984, 1.167, 9.504], [2.65, 5.409, 5.697], [6.499, 6.269, 8.666], [6.172, 2.087, 10.117], [4.184, 0.282, 6.118], [2.167, 3.931, 6.238], [0.627, 5.689, 8.842], [8.343, 9.506, 8.135], [10.048, 2.59, 7.57], [5.296, 6.103, 9.739], [5.12, 1.886, 12.479], [9.527, 10.202, 9.032], [6.323, 5.38, 10.876], [0.786, 3.398, 5.534], [2.652, 5.068, 12.136], [2.508, 9.727, 12.158], [10.041, 9.726, 10.442], [4.754, 7.701, 9.874], [9.995, 6.392, 9.695], [2.064, 4.099, 7.872], [3.993, 9.094, 9.468], [3.575, 8.982, 13.164], [1.741, 9.798, 5.898], [7.772, 4.614, 10.702], [8.673, 8.107, 7.341], [3.147, 9.31, 8.096], [0.341, 7.359, 10.696], [5.696, 7.817, 13.518], [10.3, 8.601, 11.548], [3.262, 2.797, 5.833], [2.335, 5.307, 8.943], [3.54, 7.124, 15.038], [7.336, 0.902, 12.424], [6.578, 2.094, 11.666], [8.966, 8.309, 12.322], [0.245, 10.005, 6.433], [3.324, 2.148, 24.419], [4.435, 2.147, 20.825], [1.794, 0.69, 18.533], [0.883, 2.147, 24.479], [8.377, 3.91, 20.35], [2.032, 3.897, 24.054], [8.532, 7.396, 22.465], [3.006, 0.443, 20.36], [-0.556, 5.646, 22.955], [8.573, 9.152, 24.415], [4.413, 5.617, 20.816], [1.874, 2.11, 20.743], [1.931, 5.69, 20.444], [4.364, 0.696, 18.745], [1.497, 9.676, 16.174], [8.572, 2.151, 24.417], [6.131, 2.149, 24.472], [2.031, 0.397, 24.052], [5.812, 0.399, 22.654], [7.827, 1.771, 15.601], [7.278, 3.898, 24.046], [3.005, 3.902, 20.338], [0.882, 9.145, 24.478], [-0.555, 2.148, 22.949], [8.535, 0.405, 22.461], [7.168, 0.124, 16.369], [5.502, 9.367, 18.933], [7.181, 2.023, 20.618], [9.672, 5.601, 20.741], [9.667, 3.723, 18.795], [2.031, 7.396, 24.055], [9.238, 9.81, 16.681], [5.771, 5.498, 19.244], [4.693, 5.649, 22.945], [5.808, 3.899, 22.655], [7.279, 7.398, 24.047], [1.62, 5.154, 13.439], [0.45, 2.194, 19.267], [3.284, 0.399, 22.467], [9.634, 9.157, 20.796], [6.132, 5.649, 24.47], [3.325, 9.151, 24.424], [8.339, 0.304, 20.342], [3.283, 7.403, 22.468], [3.044, 7.34, 20.348], [7.281, 0.399, 24.044], [0.56, 0.398, 22.663], [-0.553, 9.146, 22.948], [7.19, 9.066, 20.044], [8.482, 7.312, 20.27], [9.685, 2.189, 20.873], [4.694, 2.148, 22.946], [4.462, 3.873, 18.89], [1.775, 3.67, 18.738], [-0.223, 0.423, 14.189], [0.558, 3.899, 22.668], [0.884, 5.646, 24.485], [3.327, 5.649, 24.421], [1.999, 9.119, 20.304], [6.132, 9.15, 24.473], [1.017, 5.206, 16.318], [9.845, 7.422, 18.792], [8.529, 3.905, 22.462], [3.28, 3.903, 22.465], [8.573, 5.648, 24.426], [10.129, 7.997, 14.754], [0.56, 7.393, 22.666], [5.761, 2.247, 19.272], [4.693, 9.15, 22.949], [3.704, 7.298, 17.044], [10.101, 3.552, 14.506], [5.809, 7.4, 22.656], [9.669, 0.57, 18.904], [7.396, 6.674, 18.532], [7.814, 6.609, 15.826], [2.192, 2.795, 15.419], [6.542, 8.64, 17.154], [5.251, 0.435, 15.594], [4.495, 9.357, 20.725], [8.777, 1.924, 13.824], [2.156, 7.162, 18.27], [0.5, 5.54, 18.72], [7.469, 9.621, 14.602], [5.677, 10.201, 13.606], [4.664, 7.401, 19.036], [1.188, 4.156, 14.953], [5.461, 6.169, 17.042], [-0.096, 9.59, 15.361], [0.433, 9.248, 18.779], [3.21, 0.613, 16.786], [7.139, 5.636, 20.707], [7.889, 7.579, 13.945], [6.814, 0.576, 18.391], [3.957, 9.178, 17.307], [6.946, 3.843, 18.846]]}, "run_times": ["melt and quench of 2 cells with the learned potential PET-MAD, 64 runs (167 atoms): 3,238 to 5,527 s each on 4 vCPUs (AMD EPYC, Intel Xeon).", "r²SCAN relaxation, 128 runs (167 atoms): 131 to 953 s each on 16 vCPUs (AMD EPYC, Intel Xeon).", "HSE06 single point, 4 runs (167 atoms): 482 to 805 s each on 16 vCPUs (AMD EPYC, Intel Xeon)."]}